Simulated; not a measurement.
{"formula": "NaInNpS4", "space_group": "Imma", "property": "effective masses", "method": {"name": "r²SCAN+rVV10 without spin–orbit coupling or phonons, as the bare bands' conductivity masses, averaged over each edge's carriers at 300 K", "program": "The DFT code and BoltzTraP2 26.3.1"}, "notes": ["A carrier's mass is the harmonic mean over directions.", "The distance to the next band is the least at one k-point, among the states within 0.1 eV of the edge.", "The masses are averaged over magnetic domains.", "The moments are held in their order, which a real crystal may have lost at 300 K. Another order, even of nearly the same energy, can halve or double a heavy mass.", "Values are capped at 50 mₑ. A heavier mass is only rough, and the interpolation's noise can make it far too light.", "In reality an actinide's 5f bands are much changed by spin–orbit coupling and by correlation, which are left out, so the figures for any edge that is made of them are only a rough guide.", "The remaining notes are on the crystal's structure and ground state.", "A partly filled 5f shell has several states in r²SCAN, and a calculation can end in one that is up to 0.1 eV per atom above the lowest, with another gap and another ranking of the magnetic orders.", "The ground state's moments on neptunium are the spins alone, without the orbital moments that spin–orbit coupling brings. The real moments on neptunium, and their order, may be quite different, or they may vanish.", "r²SCAN puts the filled 5f levels of neptunium too high and the empty ones too low, so the real gap may be much wider than r²SCAN's.", "r²SCAN+rVV10 can choose the wrong magnetic order, or give one to a crystal that really has none."], "caution": "Some of these results are doubtful; see the notes after them.", "structure": {"cell": {"a": 7.712, "b": 8.261, "c": 11.079}, "sites": [["Na", "4e", 0, 0.25, 0.6422], ["In", "4c", 0.25, 0.25, 0.25], ["Np", "4a", 0, 0, 0], ["S", "8h", 0, 0.0365, 0.2447], ["S", "8i", 0.2265, 0.25, 0.0047]], "relaxed_in": "r²SCAN+rVV10", "starting_structure": "a calculated one from the Alexandria database"}, "values": {"electron_mass_mₑ": 9.0, "electron_masses_by_direction_mₑ": {"along b": 3.4, "along c": 43, "along a": "over 50"}, "electron_density_of_states_mass_mₑ": 8.9, "effective_density_of_conduction_states_at_300_K_per_cm3": 6.6e+20, "distance_to_the_next_conduction_band_of_its_spin_eV": 0.18, "hole_mass_mₑ": 8.6, "hole_masses_by_direction_mₑ": {"along b": 3.4, "along c": 28, "along a": "over 50"}, "hole_density_of_states_mass_mₑ": 11, "effective_density_of_valence_states_at_300_K_per_cm3": 9.3e+20, "distance_to_the_next_valence_band_of_its_spin_eV": 0.0}, "ground_state": {"method": "r²SCAN+rVV10", "program": "dft", "energy_above_hull_meV_per_atom": 87, "magnetic_order": "antiferromagnetic"}, "notes_on_the_results": {"notes": ["Electrons: 3.40 mₑ along b, 42.9 along c and 72 along a, with a harmonic mean of 9.05. Their density-of-states mass, with all bands and valleys, is 8.87 mₑ. At the edge's own wavevector, the next band of its spin lies 0.27 eV higher. Among the states within 0.1 eV of the edge, that vertical distance falls to about 0.18 eV.", "Holes: 3.38 mₑ along b, 28.4 along c and 55 along a, with a harmonic mean of 8.59. Their density-of-states mass, with all bands and valleys, is 11.1 mₑ. At the edge's own wavevector, the next band of its spin lies 0.02 eV lower. Among the states within 0.1 eV of the edge, that vertical distance falls to zero.", "HSE06 puts a band edge in another valley, so the masses may differ from these.", "The gap of these bands, 1.14 eV, is well under HSE06's, 2.43, so their edges may be other states than the real ones, or have other shapes.", "The magnetic cell is twice as large as the crystal's primitive cell. That folds the bands, so the next band can be the same one, brought from another wavevector."], "on_the_method": {"known_error": "We have no test on magnets or on bands as narrow as its electrons' and holes', whose masses depend strongly on the functional, and whose real carriers often hop as small polarons."}}, "run_times": {"this_property": ["r²SCAN+rVV10 single point with band energies, 6 runs (28 atoms, 64 k-points, spin-polarised): from 4.3 min (bands at 1 k-point) to 34 min (bands at 172 k-points) on 16 vCPUs, summing to 80 min.", "BoltzTraP2, band interpolation and Boltzmann transport (28 atoms, 20 bands, 360 irreducible k-points): 7 s on 4 vCPUs (AMD EPYC).", "Together these used 21 vCPU-hours."]}}